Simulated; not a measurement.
{"material": "amorphous Si₃N₄", "defect": "interstitial Co", "method": "These results are calculated by density functional theory, in the hybrid HSE06 unless a key names another functional. The film is modelled by 6 periodic cells, with no surface, which were chosen from 32 for a low energy, a wide gap and few dangling bonds. First learned NEP potentials quenched them from the melt at about 20 K/ps and a chosen density, with springs against gas molecules, and the learned PET-MAD-S 1.6 annealed those. r²SCAN then aged each by keeping whichever of over 100 local disturbances lowered it, and r²SCAN+rVV10 relaxed it to zero stress. Plain r²SCAN then relaxed its atoms once more. Each site is a random hollow of a cell. The film only relaxes about the defect, and isn't melted or annealed with it, so an impurity that was there during growth may be bonded otherwise. The search can move the defect by a bond or more, and to another place at each charge. Our plane-wave PAW DFT code relaxed each charge at fixed volume and spin, first in r²SCAN (500 eV) from distorted starts and from the neighbouring charges' structures, and then in HSE06 (450 eV) from the best of those, and at some sites also from the bond that two holes make in the cell with nothing added, at Γ. Spin–orbit coupling and zero-point motion are left out. Charged cells have Kumagai and Oba's correction, and vertical levels that of Gake et al., both in our own code, with the film's dielectric constants from perturbation theory in r²SCAN, at Γ in one to three of its cells. A carrier that is trapped away from the defect gets a point charge of its own, even in a neutral cell. Where such a neutral has one pair and no spin, the defect's point charge is shifted by the dipole of the ions' moves. With a distant carrier the correction is rough, and can be off by more than the error stated below.", "known_error": "In our tests, mostly on vacancies, H and main-group guests in oxides and nitrides, a site's thermodynamic level in HSE06 moved by 0.05 eV in VASP at the same structures (root mean square), by 0.2 in a cell four times as large, and by 0.2 with 60% more starts, which moved a mean of six sites by 0.1. Most hardly moved, and a few by 1 eV or more. Those starts moved HSE06's vertical levels by 0.4 eV, and formation energies in both HSE06 and r²SCAN by 0.2, apart from two sites in Si₃N₄. Where we compared them, HSE06's gaps of such cells lay from about 1.5 eV under measured ones (SiO₂ and AlN) to about 1 over (Nb₂O₅), so whether a level near an edge is in a real film's gap isn't settled.", "check_against_measurements": "We found no measured level of an identified defect in an amorphous nitride. In HSE06, eleven vertical levels in amorphous oxides were 0.9 eV from measured absorption, photoemission and detrapping energies (root mean square), which misses our bar of 0.6, though an absorption also has the attraction that these leave out. The error in a change was 1.2 eV, against 2.1 for predicting none. HSE06's thermodynamic levels in two silicate glasses failed against redox potentials in melts: under 80% of pairs were in order, and changes were worse than predicting none. A melt compensates each charge and these cells don't, and the errors follow the defect's charge, by about 1 eV for each unit.", "definitions": "A level is the Fermi level at which two relaxed charges are equal in energy, whatever barrier lies between them. A vertical level keeps the atoms of its first charge, and has no attraction between electron and hole. Each method's edges are its own highest filled and lowest empty levels of the same cell with nothing added. They can be tail states, and they and the film's own traps can lie on the miscoordinated atoms that a fast quench leaves. U is the level at which a charge gains an electron less that at which it loses one. It is given only at sites where every carrier is on or beside the defect, and the spin on the Co changes in both steps with no bond between anions made or broken, so its mean needn't be the difference of the mean levels. A carrier counts as spread if under about half of it lies in a sphere of 15 atoms' volume. So small a cell can't hold a shallow, hydrogen-like state. A state with no unpaired electron is spin-restricted. Some vertical levels' final states were also tried with two unpaired electrons, of parallel or opposed spins, and the lowest that is on or beside the defect counts. Each method has its own state of each charge, which is the lowest that it found before any correction, except that one with a spread carrier has to be 0.7 eV lower to count, and one with a carrier trapped elsewhere 0.5 eV. Charges that weren't tried can be lower, as the film itself can trap further carriers. A bond is any contact within 0.45 Å of the covalent radii's sum that no third atom bridges at over 80°. But two cations, or two anions, that have two N or O neighbours in common count as bonded only if they share a filled orbital near the gap. Formation energies have the Fermi level at the method's own valence edge, and exchange atoms with fcc Co. They leave out what the glass itself gained, where undoing the defect shows a gain. If the Co held all the change, its formal valence would be the charge. An atom's spin or share is that in its Voronoi cell. Where a state lists contacts between the film's cations, two that have an N or O neighbour in common appear only if they share a filled orbital near the gap. A real bond can be missing from that list.", "charges_tried": ["+3", "+2", "+1", "0"], "charges_left_out_as_too_large_for_the_cell": ["+4"], "site": "1 of 6", "place_angstrom": [8.73, 4.6, 6.56], "the_host_cells_atoms_by_number_of_bonds_in_r2scan": {"N": {"2": 2, "3": 59, "4": 3}, "Si": {"4": 47, "5": 1}}, "structure_before_relaxing_made_from_the_r2scan_host": {"lattice_angstrom": [[10.575, -0.064, 0.261], [-0.064, 10.598, 0.263], [0.263, 0.264, 11.013]], "positions_angstrom": {"N1": [5.86, 10.84, 11.1], "N2": [1.04, 10.21, 10.11], "N3": [1.37, 6.85, 0.72], "N4": [6.43, 2.37, 1.78], "N5": [6.8, 9.66, 8.43], "N6": [8.39, 6.2, 10.45], "N7": [9.11, 1.7, 3.11], "N8": [3.41, 5.21, 10.64], "N9": [2.42, 2.71, 6.55], "N10": [6.67, 8.37, 11.04], "N11": [2.14, 8.82, 8.37], "N12": [4.31, 4.57, 7.54], "N13": [10.57, 7.93, 3.21], "N14": [2.46, 6.14, 8.75], "N15": [5.8, 4.85, 0.33], "N16": [7.61, 4.13, 3.67], "N17": [10.26, 10.36, 1.89], "N18": [6.0, 1.8, 7.98], "N19": [4.03, 0.7, 6.29], "N20": [7.78, 2.88, 6.27], "N21": [1.61, 2.52, 3.01], "N22": [7.38, 2.46, 10.07], "N23": [0.66, 5.0, 5.82], "N24": [8.38, 9.47, 3.97], "N25": [6.26, 0.21, 5.34], "N26": [8.85, 6.24, 7.53], "N27": [10.48, 2.3, 5.57], "N28": [8.78, 1.52, 8.12], "N29": [8.35, 6.68, 4.36], "N30": [3.2, 0.76, 8.81], "N31": [2.04, 1.33, 0.42], "N32": [7.31, 10.53, 1.84], "N33": [10.16, 8.44, 5.83], "N34": [1.06, 0.19, 6.83], "N35": [1.49, 5.61, 3.24], "N36": [4.04, 6.52, 1.69], "N37": [0.43, 5.0, 10.42], "N38": [5.37, 7.15, 4.33], "N39": [10.44, 2.09, 10.45], "N40": [3.53, 3.65, 1.97], "N41": [6.86, 6.54, 2.11], "N42": [10.54, 3.8, 8.13], "N43": [7.3, 8.27, 6.18], "N44": [0.49, 6.99, 7.58], "N45": [6.46, 5.39, 5.93], "N46": [9.54, 5.72, 2.01], "N47": [3.12, 4.54, 4.73], "N48": [3.68, 8.89, 10.78], "N49": [2.29, 3.32, 9.22], "N50": [8.63, 10.54, 10.34], "N51": [7.07, 4.43, 8.45], "N52": [9.64, 9.11, 8.41], "N53": [4.94, 8.86, 2.1], "N54": [4.69, 2.59, 10.42], "N55": [8.99, 0.14, 5.95], "N56": [4.15, 0.78, 2.23], "N57": [5.3, 2.98, 5.49], "N58": [2.66, 7.0, 5.89], "N59": [3.76, 9.32, 4.57], "N60": [6.28, 6.78, 8.38], "N61": [2.3, 9.06, 2.24], "N62": [4.75, 8.52, 6.75], "N63": [8.3, 3.71, 0.99], "N64": [0.56, 10.64, 4.13], "Si65": [5.8, 1.62, 9.67], "Si66": [0.72, 9.53, 2.73], "Si67": [7.63, 9.87, 5.49], "Si68": [2.42, 4.09, 3.21], "Si69": [3.72, 9.75, 2.94], "Si70": [4.95, 8.96, 0.35], "Si71": [2.12, 7.3, 7.59], "Si72": [2.7, 9.78, 9.67], "Si73": [0.77, 0.85, 11.01], "Si74": [4.17, 4.9, 0.93], "Si75": [7.39, 2.81, 8.03], "Si76": [10.58, 10.13, 5.98], "Si77": [6.89, 6.89, 5.23], "Si78": [8.92, 1.62, 9.87], "Si79": [9.34, 8.07, 4.35], "Si80": [0.84, 3.38, 6.35], "Si81": [9.26, 5.02, 0.46], "Si82": [5.87, 5.29, 7.54], "Si83": [10.4, 5.42, 7.49], "Si84": [5.35, 7.23, 2.63], "Si85": [7.79, 5.95, 8.82], "Si86": [7.97, 2.89, 2.5], "Si87": [0.63, 3.56, 9.45], "Si88": [6.81, 3.87, 5.22], "Si89": [6.26, 8.34, 7.6], "Si90": [1.91, 5.74, 4.95], "Si91": [9.7, 7.76, 7.34], "Si92": [5.56, 1.5, 6.33], "Si93": [8.32, 10.19, 8.65], "Si94": [6.71, 3.36, 0.37], "Si95": [8.81, 0.06, 2.5], "Si96": [3.34, 4.7, 8.97], "Si97": [7.46, 9.94, 11.36], "Si98": [8.1, 5.7, 3.0], "Si99": [3.16, 2.06, 9.98], "Si100": [0.45, 6.52, 2.19], "Si101": [6.74, 6.39, 0.4], "Si102": [1.89, 6.0, 10.43], "Si103": [9.05, 1.78, 6.37], "Si104": [2.88, 2.01, 1.82], "Si105": [3.81, 3.69, 6.05], "Si106": [0.2, 1.76, 3.68], "Si107": [4.66, 10.0, 5.84], "Si108": [2.61, 1.06, 7.12], "Si109": [0.65, 9.73, 8.48], "Si110": [2.79, 7.73, 1.17], "Si111": [4.08, 7.78, 5.33], "Si112": [5.81, 0.81, 1.54], "Co113": [8.73, 4.6, 6.56]}}, "gap_in_hse06_ev": 4.44, "gap_in_r2scan_ev": 3.48, "levels": [{"charges": "+3/+2", "above_valence_edge_in_hse06_ev": -0.24, "below_conduction_edge_in_hse06_ev": 4.67, "above_valence_edge_in_r2scan_ev": -0.55, "notes_on_hse06": ["Here it lies below the valence edge, so charge +3 is at best metastable.", "Here a carrier lies mainly on the film's atoms beyond the defect's first neighbours at charge +3, in a trap that the film has anyway or that the defect made."]}, {"charges": "+2/+1", "above_valence_edge_in_hse06_ev": 1.1, "below_conduction_edge_in_hse06_ev": 3.33, "above_valence_edge_in_r2scan_ev": 0.17}, {"charges": "+1/0", "above_valence_edge_in_hse06_ev": 2.96, "below_conduction_edge_in_hse06_ev": 1.47, "above_valence_edge_in_r2scan_ev": 2.11, "notes_on_hse06": ["Here a carrier lies mainly on the film's atoms beyond the defect's first neighbours at charge 0, in a trap that the film has anyway or that the defect made."]}], "vertical_levels": [{"from_charge": "+2", "to_charge": "+1", "above_valence_edge_in_hse06_ev": 2.11, "below_conduction_edge_in_hse06_ev": 2.32}, {"from_charge": "+1", "to_charge": "+2", "above_valence_edge_in_hse06_ev": 0.35, "below_conduction_edge_in_hse06_ev": 4.08}], "states_in_hse06": [{"charge": "+3", "unpaired_electrons": 4, "carriers": "some trapped elsewhere in the film", "formation_energy_in_r2scan_ev": 1.26, "correction_included_in_hse06_ev": 2.28, "bonds_of_the_added_Co": "N at 2.07, N at 2.15, N at 2.33, N at 2.36 Å", "atoms_with_most_spin": [{"atom": "Co113", "spin": 2.72}, {"atom": "N8", "spin": 0.49, "from_the_added_atom_angstrom": 6.8, "bonds": "Si at 1.72, Si at 1.76, Si at 1.76 Å"}, {"atom": "N14", "spin": 0.36, "from_the_added_atom_angstrom": 5.8, "bonds": "Si at 1.75, Si at 1.76, Si at 1.77 Å"}], "other_minima": [{"uncorrected_energy_over_this_in_hse06_ev": 0.0, "unpaired_electrons": 2}, {"uncorrected_energy_over_this_in_hse06_ev": 0.21, "unpaired_electrons": 4}, {"uncorrected_energy_over_this_in_hse06_ev": 0.21, "unpaired_electrons": 2}], "unpaired_electrons_tried_in_either_method": [0, 2, 4], "starts": {"HSE06": 8, "r²SCAN": 26}, "largest_force_ev_per_angstrom": 0.013, "relaxed_positions_of_atoms_that_moved_over_0.15_angstrom": {"N20": [7.87, 3.0, 6.25], "Co113": [9.34, 4.44, 5.1]}}, {"charge": "+2", "unpaired_electrons": 3, "carriers": "on or beside the defect", "lowest_of_the_charges_tried_at_fermi_levels": "below 1.10 eV", "formation_energy_in_r2scan_ev": 0.7, "correction_included_in_hse06_ev": 1.24, "bonds_of_the_added_Co": "N at 2.02, N at 2.23, N at 2.29, N at 2.30, N at 2.37 Å", "atoms_with_most_spin": [{"atom": "Co113", "spin": 2.71}], "other_minima": [{"uncorrected_energy_over_this_in_hse06_ev": 0.11, "unpaired_electrons": 3}], "unpaired_electrons_tried_in_either_method": [1, 3], "starts": {"HSE06": 2, "r²SCAN": 22}, "largest_force_ev_per_angstrom": 0.016, "relaxed_positions_of_atoms_that_moved_over_0.15_angstrom": {"N8": [3.45, 5.46, 10.44], "N14": [2.04, 5.87, 8.55], "N20": [7.9, 3.05, 6.29], "N26": [9.04, 6.18, 7.65], "N40": [3.41, 3.7, 1.83], "N44": [0.54, 7.27, 7.52], "Si83": [10.84, 5.54, 7.85], "Co113": [8.93, 5.08, 5.96]}}, {"charge": "+1", "unpaired_electrons": 2, "carriers": "on or beside the defect", "lowest_of_the_charges_tried_at_fermi_levels": "above 1.10 eV and below 2.96 eV", "formation_energy_in_r2scan_ev": 0.87, "correction_included_in_hse06_ev": 0.41, "bonds_of_the_added_Co": "N at 2.10, N at 2.18, N at 2.34 Å", "atoms_with_most_spin": [{"atom": "Co113", "spin": 1.94}], "other_minima": [{"uncorrected_energy_over_this_in_hse06_ev": 0.08, "unpaired_electrons": 2}], "unpaired_electrons_tried_in_either_method": [0, 2, 4], "starts": {"HSE06": 3, "r²SCAN": 19}, "largest_force_ev_per_angstrom": 0.007, "relaxed_positions_of_atoms_that_moved_over_0.15_angstrom": {"Co113": [9.46, 4.4, 4.96]}}, {"charge": "0", "unpaired_electrons": 3, "carriers": "some trapped elsewhere in the film", "lowest_of_the_charges_tried_at_fermi_levels": "above 2.96 eV", "formation_energy_in_r2scan_ev": 2.98, "correction_included_in_hse06_ev": 0.1, "bonds_of_the_added_Co": "N at 2.10, N at 2.18, N at 2.34 Å", "atoms_with_most_spin": [{"atom": "Co113", "spin": 1.94}, {"atom": "Si97", "spin": 0.64, "from_the_added_atom_angstrom": 6.8, "bonds": "N at 1.71, N at 1.78, N at 1.81 Å"}], "other_minima": [{"uncorrected_energy_over_this_in_hse06_ev": 0.08, "unpaired_electrons": 1}, {"uncorrected_energy_over_this_in_hse06_ev": 0.54, "unpaired_electrons": 3}, {"uncorrected_energy_over_this_in_hse06_ev": 0.78, "unpaired_electrons": 1, "carriers": "on or beside the defect"}], "unpaired_electrons_tried_in_either_method": [1, 3], "starts": {"HSE06": 5, "r²SCAN": 18}, "largest_force_ev_per_angstrom": 0.029, "relaxed_positions_of_atoms_that_moved_over_0.15_angstrom": {"N1": [5.65, 11.02, 11.1], "N54": [4.63, 2.82, 10.19], "Si70": [5.05, 9.1, 0.3], "Si97": [7.97, 9.51, 11.63], "Co113": [9.46, 4.39, 4.97]}}]}